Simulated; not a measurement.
{"step": "SiH3I* → SiH2I* + H*", "face": "Mo(111)", "about": "Part of a network of reactions for the thermal atomic layer deposition of Mo on itself. The slab was cut from the crystal at rev-vdW-DF2's lattice (a = 3.149 Å), and is 9.7 Å thick, with its lowest 50% of atoms held. In rev-vdW-DF2 its surface energy is 8% above that of the lowest face that was tried, (110). In rev-vdW-DF2's tests of this slab with Cl, CO and an adatom, a finer k-mesh than the energies' moved an energy of adsorption by up to 0.03 eV (1.5%), a wider cell (where the site was the same) by 0.010 eV (0.6%), and more held layers by 0.06 eV (3.7%), where the percentages are of those energies' mean size.", "method": "Plane-wave PAW DFT in our DFT code. rev-vdW-DF2 made the structures and vibrations, from starts that learned potentials proposed, and r²SCAN+rVV10, optB88-vdW and RPBE are single points on those structures. optB88-vdW is close kin to rev-vdW-DF2, so their agreement shows little, and RPBE has no dispersion, so it binds large fragments too weakly. A star marks what is adsorbed. Each fragment is alone in its cell on a clean face, where a film that grows is crowded and rough. Energies are electronic, with no zero-point energy unless they say so. The slab is Mo84, with its lowest 42 atoms held, in a cell of 1.20 nm² by 25 Å, with a dipole correction. Its k-mesh is 2×2 shifted for structures and 3×3 shifted for energies, which are extrapolated from a Gaussian smearing of 0.2 eV. Each energy had a search for lower electronic states. rev-vdW-DF2's also tested for a magnet, and the other methods have spin only where it found one. Wavenumbers are with the slab held still, so by the reduced mass the stretch of a bond to one of its atoms is too low, by up to about half where that atom is much the lighter. Reactants and products are each at their lowest found, and apart, from runs that aren't among those timed here. For a metal complex that any cycle doses, a whole silane, H2, O2, O3 and N2O, that is only among the forms in which it lands from the gas. Free molecules and solids were relaxed in rev-vdW-DF2 too, in cells and meshes of their own, and each method has one cutoff for them and the slab. Atoms count as bonded within 1.22 times the sum of their covalent radii plus 0.1 Å, and hollows of different stacking aren't told apart.", "search": "The learned potential PET-MAD began 18 scans and 40 guesses with the bonds half made, and refined the lowest, which it also tried at 24 other places. Another learned potential climbed from 32 copies of the lowest tops. DFT tried 1 of the lowest paths, and a lower one may exist. Moves between sites and conformers are taken to be faster than the step. One calculator jumped between all these structures, which is the likely cause of any warning on its trajectory's energy.", "known_errors": ["Against 15 barriers of small molecules on Ru, Rh, Ir and NiAl, derived from measurements (three are those of functionals that match molecular beams, one of them RPBE), the mean absolute error was 0.41 eV (46% of the mean size) in rev-vdW-DF2, 0.50 (55%) in r²SCAN+rVV10, 0.35 (39%) in optB88-vdW and 0.16 (18%) in RPBE. On average rev-vdW-DF2 put the 7 from the gas 0.56 eV (77%) too low, the 5 splittings on the surface 0.29 eV (31%) too low and the 3 recombinations 0.28 eV (22%) too high. In rev-vdW-DF2, 29 differences between them of over 0.2 eV (0.87 on average) were 58% off, and 86% had the right sign. So rev-vdW-DF2 missed our pass mark (0.2 eV and 25%, with differences under 50% off and 85% right in sign). RPBE met it. Trends between faces are barely tested. No measured case had a halogen, a precursor or a large ligand, or was on Mo or a silicide.", "A random 162 steps were searched again on PET-MAD alone, about three times as hard and from another seed. In rev-vdW-DF2 its top was over 0.1 eV lower (about 14% of a typical barrier) in 24, and that much higher in 11. Only 10 of the lower ones were converged saddles that lead to the products, and those were at most 0.5 eV lower.", "As a test of the program alone, VASP made r²SCAN+rVV10 single points on the same structures for 1099 steps of smaller fragments without spin. Its barriers differed from our DFT code's by a mean 0.004 eV (0.6% of their mean size), and by at most 0.03."], "outcome": "On the lowest proposed path DFT couldn't converge this step's saddle, so the barrier is only an estimate, which may be too high or too low. The top is no stationary point: DFT relaxed it with its reacting coordinates held where PET-MAD's path was highest, and with springs on any other bond within the adsorbate that was about to part. Its distances from the slab were held too, as a first relaxation slid away from that point or was otherwise unsound. ", "in_rev-vdW-DF2": {"apart": {"H*": "H to 2 Mo"}, "at_the_top": {"bonds_to_the_slab_Å": {"Si1–Mo(s)": [2.47, 2.75, 2.81], "H3–Mo(s)": [1.9], "H4–Mo(s)": [1.8], "I5–Mo(s)": [2.88]}, "own_bonds_Å": {"Si1–H2": 1.5, "Si1–H3": 1.68, "Si1–I5": 2.72}, "bader_charge_e": -0.81, "bader_charges_e": {"Si1": 1.2, "H2": -0.61, "H3": -0.58, "H4": -0.39, "I5": -0.42}, "work_function_eV": {"clean": 4.27, "with_it": 4.5}, "d_band_centre_of_the_bonded_atoms_when_clean_eV": -0.12, "largest_move_of_a_slab_atom_Å": 0.12, "wavenumbers_cm-1": "322i 30 35 77 152 167 286 381 471 544 747 1207 1349 1560 2099", "structure_Å": "Si1 0.00 0.00 1.61; H2 0.06 0.91 2.79; H3 -1.65 -0.23 1.86; H4 2.15 0.38 1.64; I5 0.63 -2.33 2.85; Mo(s) 0.23 -0.68 -0.76; Mo(s) -2.37 -0.19 0.10; Mo(s) 1.93 1.24 0.08; Mo(s) 1.04 -3.10 0.10"}}, "notes": ["SiH3I* has no energy, as it relaxed to SiH* + 2 H* + I*.", "SiH2I* has no energy, as it relaxed to SiH* + H* + I*."], "doubts": ["Some of these results are doubtful; see the notes after them."], "notes_on_the_results": {"doubts": ["On PET-MAD the molecule broke as it landed in 39 of 40 tries, so it probably also has a faster way to split than this one."]}, "run_times": ["a search for a fragment's poses with the learned potential PET-MAD (89 atoms): 492 s on 16 vCPUs (AMD EPYC).", "a search for a step's saddles with the learned potential PET-MAD (89 atoms): 605 s on 16 vCPUs (AMD EPYC).", "rev-vdW-DF2 search for a saddle and its ends in our DFT code, with the learned potential PET-MAD choosing the steps (89 atoms): 3,457 s on 16 vCPUs (Intel Xeon).", "rev-vdW-DF2 relaxation of a slab in our DFT code (84 atoms): 71 s on 16 vCPUs (Intel Xeon).", "rev-vdW-DF2 single point on a slab in our DFT code, with a search for lower electronic states, 3 runs (84 to 89 atoms): 55 to 929 s each on 16 vCPUs (AMD EPYC, Intel Xeon).", "r²SCAN+rVV10 single point on a slab in our DFT code, with a search for lower electronic states, 2 runs (84 to 89 atoms): 183 to 190 s each on 16 vCPUs (AMD EPYC).", "optB88-vdW single point on a slab in our DFT code, with a search for lower electronic states, 2 runs (84 to 89 atoms): 81 to 227 s each on 16 vCPUs (Intel Xeon).", "RPBE single point on a slab in our DFT code, with a search for lower electronic states, 2 runs (84 to 89 atoms): 168 to 490 s each on 16 vCPUs (Intel Xeon).", "searches for saddles and their ends with a learned potential, and not DFT (89 atoms): 40 s on one shared H100.", "rev-vdW-DF2 relaxation of a held top in our DFT code, with the learned potential PET-MAD choosing the steps (89 atoms): 136 s on 16 vCPUs (AMD EPYC).", "rev-vdW-DF2 force constants of an adsorbate by finite differences in our DFT code (89 atoms): 676 s on 16 vCPUs (AMD EPYC)."]}